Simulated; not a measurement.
{"formula": "Mn2FeAl", "space_group": "Pmmm", "property": "surface energy and work function", "of": {"face": "(1 0 0)", "terminations": ["MnAl, with MnFe at 1.89 Å beneath it as cut", "MnFe, with MnAl at 1.89 Å beneath it as cut"]}, "method": {"name": "r²SCAN on a slab", "program": "dft", "known_error": "In our r²SCAN tests on four faces of Fe and Ni, work functions were 0.25 to 1.0 eV too low, and Fe's mean surface energy matched measurement; other magnets' are untested."}, "notes": ["The slab was started in the crystal's magnetic order, and no other was tried at the face.", "The surface stress is rough: in our test on one face of a metal, it went from 0.8 to 1.9 N/m with the mesh and the thickness.", "The moments are sizes, for each element's outermost atoms, however deep those lie. Each is within a sphere whose radius is about 0.4 of its atom's shortest bond, so a change in that bond at the face changes the value by that alone.", "The slab's two sides differ, so its energy and stress are their means, and any pair of numbers is in the order of the terminations.", "The slab is bare and stoichiometric. A learned potential (PET-OMat) chose its cut and starting positions, from which r²SCAN relaxed it, with its middle held. A reconstruction may have been missed, and no other thickness was tried.", "The remaining notes are on the crystal's structure and ground state.", "r²SCAN puts the magnetic metals Cr, Fe and Co too low in energy beside many of their compounds, so one that has been made can seem unstable, most of all where that element is among its competing phases.", "r²SCAN can give a metal moments that are too large, or that the real one lacks, and can choose the wrong order.", "r²SCAN's large moments on Mn made several metals' volumes over 5% too large in our tests."], "caution": "The crystal's structure or ground state is in some doubt; see the notes after the results.", "structure": {"cell": {"a": 3.786, "b": 3.852, "c": 3.643}, "sites": [["Mn", "1a", 0, 0, 0], ["Mn", "1f", 0.5, 0.5, 0], ["Fe", "1d", 0.5, 0, 0.5], ["Al", "1g", 0, 0.5, 0.5]], "relaxed_in": "r²SCAN", "starting_structure": "a calculated one from the Alexandria database", "slab": {"atoms": 24, "thickness_A": 11.4, "surface_cell": {"a": 3.64, "b": 7.7, "gamma": 90.0}}}, "values": {"mean_surface_energy_J_per_m2": 1.99, "work_function_eV": [4.23, 4.1], "mean_tensile_surface_stress_averaged_over_directions_N_per_m": 0.6, "outer_atoms_move_out_from_slab_middle_A": [{"Mn": 0.02, "Al": -0.03}, {"Mn": 0.09, "Fe": -0.14}], "moment_within_spheres_of_topmost_atoms_μB": [{"Mn": 3.78, "Fe": 2.67}, {"Mn": 3.98, "Fe": 2.77}], "their_moment_within_spheres_in_the_crystal_μB": [{"Mn": 3.33, "Fe": 2.63}, {"Mn": 3.38, "Fe": 2.63}]}, "ground_state": {"method": "r²SCAN", "program": "dft", "energy_above_hull_meV_per_atom": 29, "magnetic_order": "antiferromagnetic"}, "notes_on_the_results": {"notes": ["The cut breaks 14.3 Fe–Al (2.61 to 2.79 Å), 14.3 Mn–Al (2.63 Å), 14.3 Mn–Fe (2.63 Å) and 14.3 Mn–Mn (2.66 to 2.74 Å) bonds per nm², for the two new faces together.", "The remaining notes are on the crystal's structure and ground state.", "The crystal's relaxation moved far from the starting structure.", "The crystal's structure is within 0.1 Å of space group P4/mmm.", "In its magnetic order, a distortion shifts atoms by up to 0.07 Å, which is averaged out in the structure that is given."]}, "run_times": {"this_property": ["The learned potential PET-OMat, first guess at the structure, which DFT may not use (8 atoms): 7 s on 4 vCPUs (AMD EPYC).", "The learned potential PET-OMat, screening and relaxations of candidate slabs, 3 runs (at most 96 atoms): from 35 s (1 face) to 2.5 min (12 faces) on 16 vCPUs (AMD EPYC), summing to 3.9 min.", "r²SCAN relaxation in a fixed cell, 3 runs (spin-polarised, cell with vacuum): from 64 s (16 atoms, 100 k-points, 4 steps) to 3.9 min (40 atoms, 28 k-points, 6 steps) on 16 vCPUs (Intel Xeon), summing to 6.3 min.", "r²SCAN single point, 6 runs (spin-polarised): from 34 s (8 atoms, 2,025 k-points) to 3.4 min (40 atoms, 66 k-points, cell with vacuum) on 16 vCPUs (Intel Xeon), summing to 8.3 min.", "Together these used 4.9 vCPU-hours.", "These runs were for 3 cuts of its faces together."]}}